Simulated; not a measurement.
{"formula": "CsAuCl3", "space_group": "Pm-3m", "property": "orbital make-up of the electronic states", "method": {"name": "r²SCAN+rVV10, with Löwdin's projections of the states", "program": "our DFT code", "known_error": "In our tests on 61 crystals, our DFT code and VASP agreed within 0.05 eV on a centre and 1 point on a share nine times in ten, but another choice of orbitals often changes a share by 10 to 60% of itself, and typically moves a centre by 0.1 eV, or by 0.3 for an early metal's d and 0.7 for a metal's p."}, "notes": ["Our DFT code projects the states on free atoms' orbitals, made orthogonal by Löwdin's method, and our own script averages over energy, so counts and shares are approximate.", "A shell's centre is the mean energy of the middle 80% of its filled states, over all its element's atoms, and its marks are the means around their 10% and 90% points. Its count includes its share of the bonds, so a formally empty shell has one too.", "Energies are from the Fermi level, and states are counted down to −12 eV, or −17 for Cs 5p and Cl 3p. A shell may have gaps between its marks, so its centre is a mean and needn't be a level. Weight in a distant band can pull a mark far out, and the centre too.", "Densities of states are of both spins, and are converged to about 5%, except beside narrow peaks and in dips. Those at the Fermi level are averaged over about 0.1 eV, so beside a steep edge they take in its tail.", "The empty d shell of Cs isn't projected on, though those of Ca, Sr and Ba are. So the other atoms' figures take in part of that weight, and can read up to about a fifth higher than they would beside one of those three.", "The rest of the states lies in shells that aren't named, such as most elements' outer s, or in no orbital, as between the atoms. Most metals' empty p shells aren't projected on, so their neighbours' counts and shares take in part of that weight.", "These states are calculated without spin–orbit coupling, which would split Au 5d and Cs 5p."], "caution": "The crystal's structure or ground state is in some doubt; see the notes after the results.", "structure": {"cell": {"a": 5.105}, "sites": [["Cs", "1a", 0, 0, 0], ["Au", "1b", 0.5, 0.5, 0.5], ["Cl", "3c", 0, 0.5, 0.5]], "relaxed_in": "r²SCAN+rVV10", "starting_structure": "a calculated one from the Materials Project"}, "values": {"filled_shells": {"Cs 5p": {"electrons_per_atom": 6.0, "centre_eV": -7.33, "lower_mark_eV": -7.5, "upper_mark_eV": -6.7}, "Au 5d": {"electrons_per_atom": 9.4, "centre_eV": -3.63, "lower_mark_eV": -5.6, "upper_mark_eV": -1.6}, "Cl 3p": {"electrons_per_atom": 5.5, "centre_eV": -3.07, "lower_mark_eV": -5.7, "upper_mark_eV": -1.7}}, "states_at_the_fermi_level_per_eV_per_atom": 0.18, "mean_states_per_eV_per_atom_in_ranges_from_the_fermi_level": {"−1.5 to 0 eV": 0.21, "−0.3 to 0 eV": 0.19, "0 to 0.3 eV": 0.18, "0 to 1.5 eV": 0.14}, "shares_at_the_fermi_level_percent": {"Cl 3p": 53, "Au 5d": 41, "the rest": 6}, "states_at_the_fermi_level_per_eV_per_atom_of_its_element": {"Au 5d": 0.37, "Cl 3p": 0.16}}, "ground_state": {"method": "r²SCAN+rVV10", "program": "our DFT code", "energy_above_hull_meV_per_atom": 45, "magnetic_order": "none"}, "notes_on_the_results": {"notes": ["Within 1.5 eV of the Fermi level the density of states, per eV and atom and averaged over about 0.1 eV, is highest (0.30) at the lower end of that range. Within 1.5 eV of the Fermi level it is lowest (0.017) at +1.30 eV.", "The remaining notes are on the crystal's structure and ground state.", "The crystal lies 45 meV per atom above another structure of this formula, a measured one (COD 1010201) in space group I4/mmm.", "In our runs, under 1% of the halogen-rich crystals that began from a measured structure were metals without moments. So the real crystal may distort, split its valences or take moments, and have a gap, though HSE06 seldom opened one in such a metal's own structure."]}, "run_times": {"this_property": ["Our DFT code, r²SCAN+rVV10 single point with density of states (5 atoms, 7×7×7 k-mesh, 13×13×13 k-mesh for the density of states): 13 s on 4 vCPUs (AMD EPYC)."]}}